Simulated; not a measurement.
{"formula": "Rb2SrMnF6", "space_group": "Fm-3m", "property": "magnetic ground state among collinear orders", "method": {"name": "r²SCAN+U (U = 1.7 eV on Mn)", "program": "dft", "known_error": "On oxides and halides with a U in our tests, it told rightly whether a magnet has a net moment or is an antiferromagnet in 158 of 184, missed measured ordered moments by 0.3 μB on average, and gave an order to 10 of 11 that really have none. Its competing phases and elements may have used any of our builds. Put on one zero, their energies agreed within 0.13 meV per atom in nine of ten, but about one magnetic run in fifty ended in another state."}, "notes": ["The moments are spins alone, and a site's is that within a sphere whose radius is about 0.4 of its atom's shortest bond.", "In our tests on five chlorides and bromides, the gap in r²SCAN with a U was up to 1.5 eV too narrow. We have tested no fluoride, whose gap may be several eV too narrow."], "caution": "Some of these results are doubtful; see the notes after them.", "values": {"magnetic_order": "ferromagnetic", "kind_of_order_is_decided_in_this_method": false, "net_moment_μB_per_formula_unit": 5.0, "magnetisation_T": 0.33, "site_moments_μB": {"Mn": 4.26}, "list_of_orders": [{"order": "spins opposed in half of the Mn–Mn pairs at 6.32 Å", "energy_meV_per_magnetic_atom": -0.2}, {"order": "spins opposed in 2/3 of the Mn–Mn pairs at 6.32 Å", "energy_meV_per_magnetic_atom": 0.0}, {"order": "parallel spins", "energy_meV_per_magnetic_atom": 0}]}, "structure": {"cell": {"a": 8.943}, "sites": [["Rb", "8c", 0.25, 0.25, 0.25], ["Sr", "4a", 0, 0, 0], ["Mn", "4b", 0.5, 0.5, 0.5], ["F", "24e", 0.2639, 0, 0]], "relaxed_in": "r²SCAN+U (U = 1.7 eV on Mn)", "starting_structure": "a calculated one from the Alexandria database"}, "ground_state": {"method": "r²SCAN+U", "program": "dft", "energy_above_hull_meV_per_atom": 43}, "notes_on_the_results": {"notes": ["By their coarse meshes of k-points, the list's energies can be several meV off.", "The lowest orders that were compared lie within 1 meV per magnetic atom of each other, so in this method the crystal would order only below about 10 K, if at all, unless other pairs of spins couple more strongly.", "The magnetic order is undecided, since the lowest states are too close to rank with confidence. One of them has opposed spins and no net moment, and the values are for another.", "No state is clearly lower than this one, of those found from three collinear starts. The list's distances and energies, per Mn, are from rougher runs with fewer k-points, on the structure relaxed from parallel spins. With the full k-points, and relaxed only where that promised a gain, the best other state lies 0.2 meV per Mn lower. That is so slight that parallel spins are shown by convention. The gap depends on the order: in r²SCAN+U and on the same k-points, another state, with opposed spins and no net moment, has a gap that is 0.21 eV wider."]}}